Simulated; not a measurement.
{"material": "amorphous SiO₂/largely crystalline HfO₂ with an oxide layer of 50% La and 50% Sr", "family": "dipole layers between amorphous silica and largely crystalline hafnia", "design": {"dopant": "La", "codopant": "Sr", "share": 50}, "added_cations_1e14_per_cm2": {"La": 3.63, "Sr": 3.63}, "method": "Learned potentials made this structure. NEP89 quenched the two films, and PET-MAD relaxed them, and then, with every mass set to 25 u, melted the middle of the stack at 5000 K, held it at 3200 K for 4.5 ps, cooled it to 1400 K in 9 ps and then to 100 K, and relaxed it. r²SCAN at 500 eV (PAW, Γ point, dipole correction) then relaxed it for up to 12 steps, towards 0.12 eV/Å. Atoms tagged 0 stayed where the potentials put them, and those tagged 2 moved as one body. The undoped stacks' and crystalline oxides' values were calculated beforehand in the DFT code, with the same PAW files. A threshold shift is the vacuum step of a blank, which is the same stack with a layer of HfO₂, less this stack's.", "check_against_measurements": "This method missed its check: for six elements, differences between mean shifts were 0.32 V off, where 0.25 was allowed and predicting no change gives 0.44. That supports a large change's direction, and not its size. The other quantities are unchecked. Measured with Sr alone, in other stacks: the most negative of five caps of unknown dose (Kirsch et al., Applied Physics Letters, 2008), whose shifts were 0.25 to 0.6 V in size (Sivasubramani et al., VLSI Symposium 2007).", "limits": "There is no silicon channel, gate metal or fixed charge, and the layer was put at the interface by hand. The potentials have no explicit long-range electrostatics. PET-MAD's energies favour large dipoles more than r²SCAN's do, so it probably exaggerates differences between layers. The slab's free faces can set its gap. The melt's height is fixed by an assumed volume for each oxide, which the added thickness mostly repeats.", "note": "This is one small glass. Its step scatters from glass to glass by 0.6 to 1.2 V, depending on the layer, so only the mean of many is a prediction. A state's shares are as the DFT code divides it among the atoms, and another division would give other shares.", "zero_of_the_shifts": "The blank only adds HfO₂ to HfO₂, which should shift nothing, yet its vacuum step lies 0.26 ± 0.05 V from that of the stack with no layer, for an unknown cause. So the zero of these shifts is unsure by about that much, and those from the blank were mostly more negative than the measured ones.", "threshold_shift_of_all_cells_V": {"mean": -0.976, "standard_error": 0.083, "cells": 127, "mean_from_the_stack_with_no_layer": -0.716}, "r2SCAN": {"vacuum_step_hafnia_less_silica_eV": -0.98, "slab_gap_eV": 3.78, "highest_filled_state_shares": {"Si": 0.04, "O": 0.94, "Hf": 0.0, "Sr": 0.01, "La": 0.0}, "lowest_empty_state_shares": {"Si": 0.02, "O": 0.53, "Hf": 0.19, "Sr": 0.19, "La": 0.07}, "threshold_shift_V": -0.416, "largest_force_left_eV_per_angstrom": 0.112, "dopants": {"La": {"effective_coordination_number": 5.46, "oxygen_bond_angstrom": 2.416, "share_of_its_oxygens_on_Si": 0.64, "share_of_its_oxygens_on_Hf": 0.45}, "Sr": {"effective_coordination_number": 4.5, "oxygen_bond_angstrom": 2.523, "share_of_its_oxygens_on_Si": 0.71, "share_of_its_oxygens_on_Hf": 0.47}}, "Si_O_Si_bridges": 39, "oxygens_on_one_Si": 18, "O_O_bonds": 0}, "structure_from_the_learned_potentials": {"cell_angstrom": [10.5, 10.5, 29.0], "elements": "Si O O Si O O O O O O O O O O Si O O O O Si O Si O Si O O O Si O O Si O Si Si O O O O O Si O O Si Si Si Si Si O O O O O O Si Si O O O Si Si Si Si O O O O O O Si Si O O O O Hf O O Hf Hf O O Hf O O O O O Hf Hf O O Hf Hf O O Hf O O O O O Hf O O O Hf Hf Hf O O Hf O O O Hf O O O O O O O O Hf O Hf Hf Hf Hf O O O O O O O O Hf Hf Hf Hf O O O Sr O O O Sr O La O O Sr La O O Sr O O La La", "tags": "100111110011010010000000101011011001100100010100000110010011110011111001221221222221111112221121211121212221121212221122112211212111221212221111111111111111111111", "positions_angstrom": [[5.378, 5.341, 9.705], [6.033, 1.217, 6.129], [3.886, 8.082, 8.445], [9.821, 2.354, 15.256], [2.368, 0.094, 14.19], [1.114, 8.595, 12.903], [10.492, 0.755, 9.288], [3.824, 4.847, 18.382], [4.447, 2.524, 7.856], [1.002, 2.716, 5.092], [10.036, 3.27, 13.953], [7.558, 1.916, 10.938], [8.086, 0.843, 7.815], [1.632, 7.817, 9.651], [3.244, 1.565, 8.385], [6.092, 9.52, 7.661], [0.532, 2.8, 10.983], [9.304, 9.105, 7.864], [6.905, 5.936, 5.858], [1.547, 9.244, 5.696], [5.449, 5.414, 8.108], [9.769, 4.477, 8.325], [0.288, 3.91, 7.225], [2.596, 6.413, 5.819], [5.396, 0.709, 12.056], [10.462, 9.365, 5.417], [8.425, 9.898, 10.189], [6.982, 0.121, 6.831], [3.916, 5.019, 10.286], [7.182, 6.45, 12.96], [2.14, 1.703, 5.707], [0.784, 5.257, 12.085], [5.921, 4.898, 16.516], [4.805, 9.402, 8.632], [7.857, 9.764, 5.763], [8.718, 3.355, 8.946], [5.052, 6.287, 16.437], [8.753, 5.523, 7.635], [1.642, 5.239, 5.221], [2.036, 9.938, 12.772], [5.622, 3.816, 5.956], [9.032, 7.354, 5.8], [8.516, 5.862, 6.071], [6.871, 1.448, 12.366], [4.952, 2.414, 6.305], [1.001, 1.371, 10.39], [9.152, 8.893, 6.229], [4.192, 6.049, 5.8], [2.104, 0.169, 5.155], [2.278, 7.878, 5.114], [9.487, 4.816, 5.21], [2.587, 1.772, 9.866], [1.293, 0.409, 11.661], [5.515, 5.344, 6.472], [2.284, 7.912, 8.196], [5.27, 9.51, 10.145], [2.138, 6.531, 7.374], [2.01, 1.713, 7.343], [9.058, 10.414, 8.849], [5.877, 6.902, 12.126], [10.483, 4.328, 11.086], [7.839, 3.37, 10.294], [3.814, 0.082, 8.223], [1.738, 9.137, 7.3], [0.101, 5.016, 9.598], [6.311, 2.84, 12.981], [6.003, 6.635, 10.505], [3.437, 9.386, 12.024], [5.0, 9.677, 11.7], [0.465, 4.179, 5.635], [3.65, 2.209, 5.358], [4.468, 6.406, 12.697], [7.257, 10.104, 23.841], [2.01, 3.093, 23.859], [7.326, 8.388, 19.831], [2.01, 10.097, 23.847], [4.453, 6.59, 23.908], [2.287, 8.406, 19.703], [5.882, 3.093, 22.367], [9.697, 3.096, 23.905], [7.257, 3.1, 23.835], [0.637, 10.098, 22.375], [9.699, 6.6, 23.899], [0.121, 3.063, 16.48], [3.473, 3.001, 20.031], [0.887, 10.053, 20.215], [0.928, 3.069, 20.168], [10.126, 10.249, 18.497], [7.6, 4.873, 19.764], [2.009, 6.6, 23.857], [4.453, 3.088, 23.903], [0.639, 3.099, 22.384], [2.418, 4.794, 19.837], [8.683, 3.176, 20.045], [10.022, 4.847, 22.089], [4.912, 3.063, 18.494], [2.046, 8.345, 21.895], [3.397, 10.093, 19.788], [6.164, 10.093, 20.195], [6.171, 3.192, 20.203], [7.294, 8.347, 21.89], [10.324, 6.461, 18.657], [10.02, 8.349, 22.083], [6.113, 6.567, 20.224], [2.049, 4.85, 21.902], [8.552, 8.348, 23.472], [3.301, 1.34, 23.48], [7.562, 1.403, 19.765], [6.345, 4.859, 18.141], [7.295, 4.855, 21.886], [2.357, 1.301, 19.735], [4.452, 10.09, 23.905], [8.639, 9.949, 19.794], [9.698, 10.098, 23.898], [8.548, 1.348, 23.469], [7.292, 1.348, 21.883], [8.202, 2.184, 15.467], [0.879, 6.59, 20.28], [10.021, 1.351, 22.085], [4.766, 1.341, 22.084], [3.533, 8.178, 18.03], [7.218, 5.296, 15.636], [4.771, 4.844, 22.092], [3.301, 8.34, 23.481], [0.676, 8.274, 18.14], [4.777, 6.66, 18.535], [8.549, 4.847, 23.472], [8.139, 0.082, 15.353], [5.883, 10.094, 22.373], [8.668, 6.817, 19.746], [10.314, 0.8, 15.134], [6.348, 8.085, 18.106], [2.045, 1.352, 21.895], [4.769, 8.341, 22.09], [5.125, 3.516, 16.379], [7.259, 6.599, 23.851], [6.329, 9.895, 15.771], [0.64, 6.598, 22.38], [5.888, 6.594, 22.378], [3.304, 4.841, 23.485], [10.188, 3.163, 18.514], [9.06, 4.872, 18.237], [3.368, 6.667, 20.067], [1.088, 4.912, 18.31], [2.249, 1.917, 15.955], [1.076, 1.191, 18.15], [5.951, 8.574, 12.43], [9.134, 9.616, 16.898], [8.966, 8.882, 12.13], [6.359, 4.065, 10.185], [7.999, 4.222, 13.779], [7.805, 0.488, 13.222], [6.311, 1.538, 18.243], [0.527, 9.018, 15.343], [6.64, 7.664, 15.164], [9.045, 1.474, 18.324], [8.824, 4.212, 11.35], [4.238, 3.111, 11.642], [8.636, 8.747, 14.519], [3.625, 1.576, 17.917], [2.398, 6.802, 11.472], [5.016, 10.113, 17.894]]}, "structure_after_r2SCAN": {"cell_angstrom": [10.5, 10.5, 29.0], "elements": "Si O O Si O O O O O O O O O O Si O O O O Si O Si O Si O O O Si O O Si O Si Si O O O O O Si O O Si Si Si Si Si O O O O O O Si Si O O O Si Si Si Si O O O O O O Si Si O O O O Hf O O Hf Hf O O Hf O O O O O Hf Hf O O Hf Hf O O Hf O O O O O Hf O O O Hf Hf Hf O O Hf O O O Hf O O O O O O O O Hf O Hf Hf Hf Hf O O O O O O O O Hf Hf Hf Hf O O O Sr O O O Sr O La O O Sr La O O Sr O O La La", "tags": "100111110011010010000000101011011001100100010100000110010011110011111001221221222221111112221121211121212221121212221122112211212111221212221111111111111111111111", "positions_angstrom": [[5.368, 5.374, 9.708], [6.033, 1.217, 6.129], [3.886, 8.082, 8.445], [9.738, 2.527, 15.266], [2.292, 0.148, 14.187], [1.058, 8.625, 12.923], [10.498, 0.751, 9.247], [3.728, 5.053, 18.426], [4.447, 2.524, 7.856], [1.002, 2.716, 5.092], [9.94, 3.469, 13.98], [7.507, 1.948, 10.909], [8.086, 0.843, 7.815], [1.63, 7.824, 9.65], [3.244, 1.565, 8.385], [6.092, 9.52, 7.661], [0.493, 2.787, 10.951], [9.304, 9.105, 7.864], [6.905, 5.936, 5.858], [1.547, 9.244, 5.696], [5.449, 5.414, 8.108], [9.769, 4.477, 8.325], [0.288, 3.91, 7.225], [2.596, 6.413, 5.819], [5.33, 0.769, 12.041], [10.462, 9.365, 5.417], [8.44, 9.92, 10.195], [6.982, 0.121, 6.831], [3.908, 5.048, 10.286], [7.216, 6.574, 12.898], [2.14, 1.703, 5.707], [0.868, 5.201, 12.065], [5.804, 5.102, 16.53], [4.805, 9.402, 8.632], [7.857, 9.764, 5.763], [8.712, 3.362, 8.947], [4.931, 6.489, 16.46], [8.753, 5.523, 7.635], [1.642, 5.239, 5.221], [1.976, 9.966, 12.777], [5.622, 3.816, 5.956], [9.032, 7.354, 5.8], [8.516, 5.862, 6.071], [6.8, 1.523, 12.338], [4.952, 2.414, 6.305], [0.984, 1.367, 10.366], [9.152, 8.893, 6.229], [4.192, 6.049, 5.8], [2.104, 0.169, 5.155], [2.278, 7.878, 5.114], [9.487, 4.816, 5.21], [2.575, 1.77, 9.862], [1.25, 0.423, 11.652], [5.515, 5.344, 6.472], [2.284, 7.912, 8.196], [5.247, 9.538, 10.15], [2.138, 6.531, 7.374], [2.01, 1.713, 7.343], [9.06, 10.418, 8.845], [5.872, 6.969, 12.102], [10.483, 4.322, 11.086], [7.833, 3.406, 10.297], [3.814, 0.082, 8.223], [1.738, 9.137, 7.3], [0.083, 5.026, 9.603], [6.232, 2.924, 12.925], [5.964, 6.703, 10.48], [3.387, 9.43, 12.032], [4.941, 9.737, 11.692], [0.465, 4.179, 5.635], [3.65, 2.209, 5.358], [4.498, 6.423, 12.711], [7.151, 10.306, 23.874], [1.903, 3.295, 23.891], [7.226, 8.581, 19.868], [1.903, 10.3, 23.879], [4.346, 6.792, 23.94], [2.184, 8.612, 19.738], [5.775, 3.295, 22.4], [9.59, 3.299, 23.937], [7.15, 3.303, 23.868], [0.53, 10.301, 22.408], [9.592, 6.802, 23.931], [0.021, 3.223, 16.51], [3.375, 3.204, 20.067], [0.781, 10.255, 20.25], [0.824, 3.262, 20.192], [10.029, 10.444, 18.529], [7.492, 5.079, 19.788], [1.903, 6.802, 23.89], [4.346, 3.29, 23.935], [0.532, 3.302, 22.416], [2.315, 4.996, 19.87], [8.579, 3.388, 20.07], [9.916, 5.05, 22.122], [4.809, 3.264, 18.523], [1.939, 8.548, 21.928], [3.295, 10.294, 19.84], [6.061, 10.29, 20.218], [6.066, 3.412, 20.229], [7.187, 8.55, 21.923], [10.223, 6.667, 18.689], [9.914, 8.551, 22.116], [6.006, 6.763, 20.256], [1.942, 5.053, 21.935], [8.445, 8.55, 23.505], [3.195, 1.543, 23.513], [7.465, 1.604, 19.799], [6.248, 5.073, 18.147], [7.189, 5.058, 21.919], [2.256, 1.503, 19.768], [4.346, 10.293, 23.938], [8.533, 10.136, 19.812], [9.592, 10.3, 23.931], [8.442, 1.55, 23.502], [7.186, 1.551, 21.916], [8.117, 2.342, 15.46], [0.77, 6.79, 20.311], [9.914, 1.554, 22.118], [4.659, 1.544, 22.116], [3.428, 8.388, 18.07], [7.082, 5.488, 15.618], [4.664, 5.046, 22.125], [3.195, 8.542, 23.513], [0.576, 8.472, 18.171], [4.67, 6.868, 18.569], [8.442, 5.05, 23.505], [8.058, 0.236, 15.352], [5.776, 10.296, 22.405], [8.565, 7.018, 19.773], [10.253, 0.98, 15.134], [6.243, 8.282, 18.142], [1.939, 1.555, 21.928], [4.663, 8.544, 22.122], [5.01, 3.72, 16.398], [7.152, 6.802, 23.884], [6.254, 10.06, 15.785], [0.533, 6.801, 22.413], [5.781, 6.796, 22.41], [3.198, 5.044, 23.518], [10.08, 3.372, 18.541], [8.957, 5.077, 18.262], [3.265, 6.875, 20.101], [0.987, 5.117, 18.342], [2.122, 1.99, 15.993], [0.987, 1.36, 18.172], [5.888, 8.639, 12.438], [9.07, 9.827, 16.902], [8.892, 8.89, 12.161], [6.374, 4.135, 10.193], [7.878, 4.348, 13.787], [7.729, 0.587, 13.224], [6.222, 1.749, 18.279], [0.425, 9.118, 15.375], [6.489, 7.847, 15.134], [8.956, 1.67, 18.381], [8.824, 4.231, 11.364], [4.122, 3.16, 11.672], [8.536, 8.871, 14.56], [3.526, 1.773, 17.958], [2.383, 6.834, 11.491], [4.929, 10.311, 17.957]]}, "run_times": ["melt and quench of 2 cells with the learned potential PET-MAD, 64 runs (162 atoms): 2,197 to 5,242 s each on 4 vCPUs (AMD EPYC, Intel Xeon).", "r²SCAN relaxation, 128 runs (162 atoms): 117 to 1,333 s each on 16 vCPUs (AMD EPYC, Intel Xeon).", "HSE06 single point, 4 runs (162 atoms): 443 to 691 s each on 16 vCPUs (AMD EPYC)."]}